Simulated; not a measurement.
{"formula": "MoCrB3", "space_group": "Cmcm", "property": "electric field gradients and quadrupole couplings", "method": {"name": "r²SCAN", "program": "dft", "known_error": "In our tests on 74 crystals, none a known magnet or with a U, 83 quadrupole couplings lay typically 10% from the measured ones, but small ones can be far off, and in four salts with nearly degenerate d orbitals Fe's Mössbauer splittings were mostly 1.6 to 3 times too large."}, "notes": ["The gradients are for atoms at rest. Vzz is the tensor's principal value of largest size. A coupling is the size of eQVzz/h, for the isotope's tabulated quadrupole moment Q (Stone, IAEA, INDC(NDS)-0833, 2021). A site's number counts its element's sites in the structure's order.", "The gradients are those of the magnetic state, whose order, uneven filling of the orbitals or slight distortion can give a site a gradient or an asymmetry that the structure's symmetry forbids. Where it makes a site's atoms differ, the largest is given. An NQR line leaves out the hyperfine field of that order, which would split it.", "The remaining notes are on the crystal's structure and ground state.", "r²SCAN puts the magnetic metals Cr, Fe and Co too low in energy beside many of their compounds, so one that has been made can seem unstable, most of all where that element is among its competing phases.", "A non-collinear magnetic order, of which none was calculated, may be lower.", "r²SCAN can give a metal moments that are too large, or that the real one lacks, and can choose the wrong order."], "caution": "Some of these results are doubtful; see the notes after them.", "values": {"sites": {"Mo": {"Vzz_1e21_V_per_m2": 5.57, "asymmetry": 0.46, "isotope": "95Mo", "quadrupole_coupling_size_MHz": 2.97, "highest_NQR_line_MHz": 0.857}, "Cr": {"Vzz_1e21_V_per_m2": 2.44, "asymmetry": 0.58, "isotope": "53Cr", "quadrupole_coupling_size_MHz": 8.86, "highest_NQR_line_MHz": 4.68}, "B1": {"Vzz_1e21_V_per_m2": -0.22, "asymmetry": 0.55, "Vzz_axis": "along a", "isotope": "11B", "quadrupole_coupling_size_MHz": 0.212, "highest_NQR_line_MHz": 0.111}, "B2": {"Vzz_1e21_V_per_m2": -0.27, "asymmetry": 0.24, "Vzz_axis": "along c", "isotope": "11B", "quadrupole_coupling_size_MHz": 0.269, "highest_NQR_line_MHz": 0.136}, "B3": {"Vzz_1e21_V_per_m2": -0.21, "asymmetry": 0.93, "Vzz_axis": "at 22° to its shortest bond (to B)", "isotope": "11B", "quadrupole_coupling_size_MHz": 0.208, "highest_NQR_line_MHz": 0.118}}}, "structure": {"cell": {"a": 3.159, "b": 18.318, "c": 3}, "sites": [["Mo", "4c", 0, 0.0742, 0.25], ["Cr", "4c", 0, 0.7971, 0.25], ["B", "4c", 0, 0.3759, 0.25], ["B", "4c", 0, 0.4756, 0.25], ["B", "4c", 0, 0.6773, 0.25]], "relaxed_in": "r²SCAN", "starting_structure": "a calculated one from the Alexandria database"}, "ground_state": {"method": "r²SCAN", "program": "dft", "energy_above_hull_meV_per_atom": 63, "magnetic_order": "antiferromagnetic"}, "notes_on_the_results": {"notes": ["By Löwdin's projections, B1's p orbital along the axis of Vzz holds 0.92 electrons, and the two across it 0.84 each on average; B2's p orbital along the axis of Vzz holds 0.86 electrons, and the two across it 0.86 each on average; B3's p orbital along the axis of Vzz holds 0.84 electrons, and the two across it 0.89 each on average. These counts move charge from anions to cations, so they compare only between sites with like neighbours, and to about 0.03 electron. In our tests an imbalance of under 0.2 electron followed the gradient poorly.", "At Mo and Cr, a coarser mesh of k-points may change the gradient by up to a quarter, or by 0.04 × 10²¹ V/m² where it is small.", "Where the asymmetry is near 1, Vzz's sign and axis say little."]}, "run_times": {"this_property": ["r²SCAN single point with electric field gradients, 2 runs (20 atoms, spin-polarised): 52 s (560 k-points) and 2.1 min (1,120 k-points) on 16 vCPUs (AMD EPYC).", "r²SCAN single point (20 atoms, 560 k-points, spin-polarised): 63 s on 16 vCPUs (AMD EPYC).", "Together these used 64 vCPU-minutes."]}}